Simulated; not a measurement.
{"formula": "Cu2CdGeTe4", "space_group": "I-42m", "property": "pair of antisites", "of": {"defect": "Cd and Cu on each other's sites", "charge": 0}, "method": {"name": "r²SCAN+rVV10 supercell, relaxed in a fixed cell", "program": "dft", "known_error": "It wasn't checked against measurement; in seven tests a larger cell changed it by up to 0.34 eV, and may change it by more where the two atoms aren't neighbours or leave their sites."}, "notes": ["Two nearby atoms of unlike elements, from among Cd, Cu, Ge and Te, were exchanged in a supercell of 64 atoms that repeats every 12.3 Å, and all atoms were relaxed in the fixed cell.", "Only the neutral defect was calculated, though in a crystal with a gap a charged one may cost less.", "The values leave out spin–orbit coupling.", "The remaining notes are on the crystal's structure and ground state.", "r²SCAN+rVV10 puts Cu's and Ag's filled d levels too high, so such a compound's gap is typically 0.6 to 1.1 eV too narrow, and can close.", "With spin–orbit coupling a gap in r²SCAN+rVV10 is usually too narrow, so it needn't be nearer the real one than the gap without."], "structure": {"cell": {"a": 6.151, "c": 11.914}, "sites": [["Cu", "4d", 0, 0.5, 0.25], ["Cd", "2a", 0, 0, 0], ["Ge", "2b", 0, 0, 0.5], ["Te", "8i", 0.2359, 0.2359, 0.3623]], "relaxed_in": "r²SCAN+rVV10", "starting_structure": "a calculated one from the Materials Project"}, "values": {"energy_to_exchange_two_nearby_atoms_eV": 0.26}, "ground_state": {"method": "r²SCAN+rVV10", "program": "dft", "energy_above_hull_meV_per_atom": 13, "magnetic_order": "none"}, "notes_on_the_results": {"notes": ["The cheapest pair that stays exchanged is Cd–Cu (4.28 Å), whose exchange takes 0.26 eV.", "The mean distance to the atoms that were nearest to each site goes from 2.82 to 2.59 Å with Cu on Cd's site (4 Te) and from 2.56 to 2.80 Å with Cd on Cu's site (4 Te).", "The crystal's gap in r²SCAN+rVV10 is 0.16 eV, and the swap leaves no level deep in it, and no free electrons or holes.", "A learned potential (PET-OMat) gave DFT its first guesses, and found no other low minimum by pushing the atoms around this pair, leaving aside any in which it goes back. Also relaxed: Cd–Ge (4.35 Å), 0.81 eV higher; Cu–Te (4.94 Å) from a pushed guess, 3.44 eV higher; Cu–Te (5.15 Å), 4.35 eV higher; Cu–Te (5.11 Å), 4.43 eV higher. Cu–Te (2.56 Å) doesn't count, since on relaxing one of the two atoms goes back to its own site. Further pairs were relaxed only with that potential, which puts Cu–Ge (4.28 Å), Ge–Te (2.63 Å) and Cd–Te (2.82 Å) higher, though it can misrank them."]}, "run_times": {"this_property": ["The learned potential PET-OMat, relaxations of a supercell with an antisite pair, 2 runs (64 atoms): 29 s (6 defect positions) and 71 s (3 defect positions) on 16 vCPUs.", "r²SCAN+rVV10 relaxation in a fixed cell, 9 runs (64 atoms, 9 k-points): from 80 s (6 steps) to 6.2 min (19 steps) on 16 vCPUs (AMD EPYC), summing to 30 min.", "r²SCAN+rVV10 single point, 16 runs (64 atoms): from 2.0 min to 3.9 min (both of those: 9 k-points, spin-polarised) on 16 vCPUs (AMD EPYC), summing to 40 min.", "r²SCAN+rVV10 single point (8 atoms, 72 k-points): 12 s on 4 vCPUs (AMD EPYC).", "Together these used 19 vCPU-hours.", "Its runs, timed or not, include those on the perfect crystal."]}}